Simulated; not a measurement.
{"formula": "PdInBi3", "space_group": "C2/m", "property": "electric field gradients and quadrupole couplings", "method": {"name": "r²SCAN+rVV10", "program": "our DFT code", "known_error": "In our tests on 74 crystals, 83 quadrupole couplings of various elements lay typically 10% from the measured ones, and within 25% four times in five, though small ones can be far off."}, "notes": ["The gradients are for atoms at rest. Vzz is the tensor's principal value of largest size. A coupling is the size of eQVzz/h, for the isotope's tabulated quadrupole moment Q (Stone, IAEA, INDC(NDS)-0833, 2021, and for Bi arXiv:2503.19488). A site's number counts its element's sites in the structure's order. The gradients are calculated with harder PAW data than usual, which can change the gradients at elements other than Bi by about a tenth.", "Spin–orbit coupling is left out, which can move the gradients at and beside In and Bi. In our tests it moved some heavy elements' by next to nothing, and Bi's in Bi₂Se₃ by over half.", "The gradient at Pd is what is left of large parts that cancel. In our repeats of gradients over 0.3 × 10²¹ V/m² that passed our other checks, our DFT code's and VASP's sizes differed by over a quarter at 3 of 36 sites of Pd and 12 of 55 of Pt."], "caution": "Some of these results are doubtful; see the notes after them.", "structure": {"cell": {"a": 11.083, "b": 9.072, "c": 6.99, "beta": 129.01}, "sites": [["Pd", "4i", 0.2502, 0, 0.1261], ["In", "4i", 0.0569, 0, 0.258], ["Bi", "4i", 0.4332, 0, 0.677], ["Bi", "8j", 0.2017, 0.1982, 0.7319]], "relaxed_in": "r²SCAN+rVV10", "starting_structure": "a calculated one from the Alexandria database"}, "values": {"sites": {"Pd": {"Vzz_1e21_V_per_m2": 0.7, "asymmetry": 0.44, "isotope": "105Pd", "quadrupole_coupling_size_MHz": 11.1, "highest_NQR_line_MHz": 3.23}, "In": {"Vzz_1e21_V_per_m2": 15.6, "asymmetry": 0.37, "isotope": "115In", "quadrupole_coupling_size_MHz": 292, "highest_NQR_line_MHz": 48.0}, "Bi1": {"Vzz_1e21_V_per_m2": 12.5, "asymmetry": 0.24, "Vzz_axis": "towards a neighbouring Pd", "isotope": "209Bi", "quadrupole_coupling_size_MHz": 128, "highest_NQR_line_MHz": 21.2}, "Bi2": {"Vzz_1e21_V_per_m2": -13.9, "asymmetry": 0.47, "Vzz_axis": "at 24° to its shortest bond (to Pd)", "isotope": "209Bi", "quadrupole_coupling_size_MHz": 142, "highest_NQR_line_MHz": 23.2}}}, "ground_state": {"method": "r²SCAN+rVV10", "program": "our DFT code", "energy_above_hull_meV_per_atom": 156, "magnetic_order": "none"}, "notes_on_the_results": {"notes": ["By Löwdin's projections, Bi1's p orbital along the axis of Vzz holds 1.00 electrons, and the two across it 1.03 each on average; Bi2's p orbital along the axis of Vzz holds 1.02 electrons, and the two across it 1.00 each on average. These counts move charge from anions to cations, so they compare only between sites with like neighbours, and to about 0.03 electron. In our tests an imbalance of under 0.2 electron followed the gradient poorly.", "At Pd and In, a coarser mesh of k-points may change the gradient by up to a quarter, or by 0.04 × 10²¹ V/m² where it is small."]}, "run_times": {"this_property": ["Our DFT code, r²SCAN+rVV10 single point with electric field gradients, 2 runs (10 atoms, 800 eV cutoff): 53 s (9×9×9 k-mesh) and 2.6 min (1,536 k-points) on 16 vCPUs.", "Our DFT code, r²SCAN+rVV10 single point (10 atoms, 320 k-points): 30 s on 16 vCPUs (Intel Xeon).", "Together these used 63 vCPU-minutes."]}}